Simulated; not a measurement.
{"film": "amorphous In–Zn oxide (In:Zn = 5:1)", "defect": "an oxygen vacancy", "method": "Plane-wave PAW DFT in VASP 6.6.1, with the potentials In_d, Ga_d_GW, Zn, O and H, at 450 eV, in a periodic amorphous cell of about 72 metal atoms, made self-consistent at the one k-point (¼, ¼, ¼). Each run begins with a rough one in PBEsol, which in a charged cell gives a BRMIX warning, as it starts from neutral atoms. Every run is a single point at a structure that r²SCAN relaxed in our DFT code, in a cell that a learned potential had quenched. A defect's structure is a minimum from a search about one site. It needn't be the lowest there, nor its charge the stable one. The cell has one defect for about 100 O, and a uniform background cancels any charge. Its O are matched to the perfect film's by the least movement, which also names any vacant site, and a distance from the defect is from the nearest of that site and its H. The O K edge is the absorption of X-rays by one O's 1s electron, in the dipole approximation, as the mean of three polarisations. The cell is made self-consistent, without spin, with a whole 1s electron or half of one taken from that O and from the cell, in the meta-GGA r²SCAN or LAK. With that density held, the empty levels are found at four special k-points. A line's energy is its level, plus the cost in total energy of the whole hole in the same functional, plus one constant for each method, which puts crystalline ZnO's highest peak at 537.6 eV, the median of seven published spectra, which span 1.1 eV. Lines are Gaussians, 1 eV wide at half height, and there are no vibrations or excitations of a second electron. Everything is for 528 to 548 eV. The edge is where the cross-section first reaches 0.25 Mb, the mean energy is weighted by it, and a peak is a maximum that stands out by 3% of the highest. An initial-state shift is the depth of r²SCAN's 1s level with no hole, less the mean in the perfect cell. For that, the levels of the half of the atoms that lie furthest from the defect are aligned with the perfect cell's. The O is the hydroxyl's, or at a vacancy the one within 4 Å whose level the vacancy changes most, up or down. It's compared with the O at the same site of the perfect film. A film's spectrum would be the mean over all its O. The initial-state shifts aren't corrected for the charged defect's periodic images or background. In, Ga and Zn count as bonded to O within 2.65, 2.35 and 2.5 Å, and to H within 2.45, 2.2 and 2.25, and H to O within 1.3.", "film's_making": "The film is modelled by 7 cubic, periodic and stoichiometric cells of 174 atoms, with no surface and no hydrogen of their own. A learned potential cooled each from a melt, at 30 K/ps from 1,900 to 700 K, at no pressure. Most compositions were cooled more slowly, but those like this one then tend to crystallise. 1 more of this film's cells was dropped for beginning to crystallise. r²SCAN relaxed the cells to zero pressure, though a cube keeps a shear stress of about 1 GPa, and aged them: it put a vacancy (neutral, and +2) or a proton at each O, or a hydride beside each metal atom, relaxed, undid that and relaxed again, and kept any form that was over 0.04 eV lower with no O–O or metal–metal bond. A wider search can still find lower ones. A sputtered or ALD film isn't made so, and its structure may differ.", "known_errors": "At three sites in r²SCAN with a whole hole, a 3×3×3 mesh in place of the four k-points changed the cross-section by 1% on average, and moved the edge and peaks by at most 0.1 eV, though a faint peak can come or go. No larger cell was tried, and no second code has repeated a spectrum.", "lab_check": "Six measured peaks of crystalline β-Ga₂O₃, In₂O₃ and Mg(OH)₂ were compared with our nearest ones. On the scale that we had fixed beforehand, from the highest peaks of ZnO and MgO, r²SCAN's with a whole hole were 1.0 eV off on average, or 30% of the peaks' spacing, which misses our bar of 15%. That matched different peaks of MgO, so after seeing the spectra we set the scale here on ZnO alone. On it the miss is 0.5 eV (15%) with a whole hole in either functional, which is no fresh test. Half a hole does as well on the oxides, but gives no separate first peak in the hydroxide. The heights weren't checked, and we found no measured spectrum of a film like these or of a defect.", "series": "O K edges: oxygen vacancies in amorphous In–Zn oxide (In:Zn = 5:1)", "cell": {"name": "cell 4, site 96", "atoms_with_no_defect": "In60 Zn12 O102", "side_Å": 13.25, "film's_density_g/cm³": 6.63}, "charge": "+2", "metals_about_the_vacant_site_in_the_perfect_film": "In4", "atoms_within_4_Å_of_the_defect_or_described_below,_by_their_numbers_in_this_cell,_xyz_in_Å": "the vacant site: 0.00 0.00 0.00; O 153: 1.16 1.64 -0.70; O 171: -0.94 0.59 1.91; In 39: -0.83 2.11 0.47; In 30: -1.77 -0.52 -1.92; In 53: -1.50 -1.40 1.76; O 144: -2.11 1.35 -1.10; In 38: 2.70 0.82 0.41; O 77: -2.42 -1.67 -0.24; O 164: -0.50 -2.22 -2.33; O 119: -0.51 0.58 -3.22; O 108: 2.15 1.02 2.46; In 50: 1.47 1.27 -2.88; O 146: 3.28 -1.12 0.44; O 122: -0.76 -3.30 1.04; O 84: 2.39 -0.67 -2.60; Zn 71: -1.29 2.54 -2.51; O 156: -0.02 -2.02 3.26; O 132: -0.67 3.73 -0.94; O 124: 0.37 3.53 1.66; In 55: 1.44 -0.52 3.66", "about_this_form": ["A wider search in r²SCAN has since found a lower form at this site and charge.", "The film doesn't go back once this defect is undone, so its changes include a lasting rearrangement."], "O": "atom 146", "is": "the most changed O within 4 Å", "neighbours_(and_how_many_O_each_metal_has)": "Zn at 1.88 Å (4 O), In at 2.02 Å (5 O), In at 2.08 Å (6 O)", "from_the_defect_Å": 3.49, "in_the_perfect_film": "Zn at 1.92 Å (4 O), In at 2.04 Å (4 O), In at 2.07 Å (5 O)", "moved_from_there_Å": 0.48, "initial-state_shift_in_r²SCAN_eV": -0.25, "of_which_the_change_from_the_perfect_film_eV": -0.64, "absorption_in_the_perfect_film": {"cross-section_in_Mb_at_every_0.5_eV_from_528_eV": {"r²SCAN, whole hole": "0.00 0.00 0.00 0.00 0.01 0.04 0.11 0.27 0.53 0.83 1.02 1.02 0.85 0.75 0.71 0.64 0.55 0.55 0.58 0.59 0.61 0.54 0.45 0.44 0.44 0.42 0.39 0.39 0.40 0.45 0.55 0.60 0.53 0.42 0.40 0.42 0.44 0.46 0.45 0.42 0.40", "r²SCAN, half a hole": "0.00 0.00 0.00 0.01 0.03 0.07 0.16 0.30 0.48 0.68 1.01 1.19 1.06 0.95 0.92 0.74 0.64 0.66 0.68 0.74 0.74 0.62 0.57 0.57 0.53 0.49 0.46 0.45 0.47 0.58 0.67 0.63 0.53 0.48 0.49 0.51 0.54 0.56 0.51 0.47 0.43", "LAK, whole hole": "0.00 0.00 0.00 0.00 0.01 0.05 0.12 0.28 0.57 0.86 1.03 1.01 0.84 0.73 0.67 0.61 0.53 0.54 0.57 0.56 0.57 0.51 0.43 0.42 0.42 0.39 0.37 0.37 0.38 0.44 0.55 0.61 0.54 0.41 0.37 0.40 0.42 0.45 0.45 0.41 0.39"}, "peaks_in_eV_(and_Mb)": {"r²SCAN, whole hole": "533.2 (1.05), 537.9 (0.61), 543.4 (0.60), 546.6 (0.46)", "r²SCAN, half a hole": "533.5 (1.19), 537.7 (0.77), 543.1 (0.68), 546.3 (0.56)", "LAK, whole hole": "533.2 (1.05), 537.0 (0.57), 543.5 (0.61), 546.7 (0.45)"}, "edge_eV": {"r²SCAN, whole hole": 531.46, "r²SCAN, half a hole": 531.33, "LAK, whole hole": 531.42}, "mean_energy_eV": {"r²SCAN, whole hole": 538.65, "r²SCAN, half a hole": 538.74, "LAK, whole hole": 538.6}}, "absorption_with_the_defect": {"cross-section_in_Mb_at_every_0.5_eV_from_528_eV": {"r²SCAN, whole hole": "0.00 0.00 0.00 0.00 0.02 0.06 0.15 0.30 0.49 0.66 0.81 0.87 0.80 0.69 0.61 0.57 0.62 0.63 0.60 0.67 0.68 0.58 0.50 0.44 0.42 0.47 0.53 0.52 0.57 0.66 0.61 0.49 0.39 0.34 0.36 0.38 0.38 0.39 0.40 0.38 0.35", "r²SCAN, half a hole": "0.00 0.00 0.00 0.02 0.05 0.11 0.21 0.34 0.46 0.61 0.81 0.93 0.85 0.76 0.72 0.71 0.73 0.69 0.74 0.83 0.80 0.70 0.60 0.51 0.51 0.56 0.56 0.58 0.75 0.82 0.71 0.56 0.45 0.43 0.44 0.45 0.46 0.47 0.45 0.42 0.39", "LAK, whole hole": "0.00 0.00 0.00 0.01 0.02 0.07 0.17 0.34 0.53 0.67 0.82 0.88 0.78 0.66 0.57 0.53 0.58 0.59 0.57 0.64 0.64 0.55 0.48 0.43 0.41 0.46 0.51 0.50 0.55 0.66 0.61 0.47 0.36 0.31 0.34 0.37 0.37 0.38 0.39 0.37 0.35"}, "peaks_in_eV_(and_Mb)": {"r²SCAN, whole hole": "533.4 (0.88), 536.3 (0.64), 537.8 (0.69), 542.6 (0.67), 546.9 (0.40)", "r²SCAN, half a hole": "533.5 (0.93), 535.9 (0.73), 537.6 (0.84), 542.4 (0.82), 546.4 (0.47)", "LAK, whole hole": "533.4 (0.88), 536.2 (0.60), 537.8 (0.66), 542.6 (0.66), 546.9 (0.39)"}, "edge_eV": {"r²SCAN, whole hole": 531.35, "r²SCAN, half a hole": 531.18, "LAK, whole hole": 531.25}, "mean_energy_eV": {"r²SCAN, whole hole": 538.72, "r²SCAN, half a hole": 538.85, "LAK, whole hole": 538.64}}, "change_from_the_perfect_film_eV": {"edge": {"r²SCAN, whole hole": -0.11, "r²SCAN, half a hole": -0.16, "LAK, whole hole": -0.16}, "mean energy": {"r²SCAN, whole hole": 0.06, "r²SCAN, half a hole": 0.11, "LAK, whole hole": 0.04}}, "run_times": ["r²SCAN ground state, with core levels and field gradients, in VASP, 2 runs (173 to 174 atoms): 573 to 890 s each on 16 vCPUs (Intel Xeon).", "r²SCAN single point with a core hole, and its absorption at that density, in VASP, 2 runs (173 to 174 atoms): 1,376 to 3,918 s each on 16 vCPUs (AMD EPYC).", "r²SCAN single point with half a core hole, and its absorption at that density, in VASP, 2 runs (173 to 174 atoms): 2,353 to 2,809 s each on 16 vCPUs (AMD EPYC, Intel Xeon).", "LAK single point with a core hole, and its absorption at that density, in VASP, 2 runs (173 to 174 atoms): 1,668 to 2,217 s each on 16 vCPUs (AMD EPYC, Intel Xeon).", "LAK ground state, with core levels and field gradients, in VASP, 2 runs (173 to 174 atoms): 720 to 756 s each on 16 vCPUs (Intel Xeon)."]}